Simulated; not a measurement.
{"formula": "Cs3Er2Br9", "space_group": "R-3c", "property": "lattice thermal conductivity", "of": {"temperature_K": 300}, "method": {"name": "the phonons' Boltzmann equation with three-phonon, four-phonon and isotope scattering, and wave-like tunnelling between branches, on forces from r²SCAN+rVV10", "program": "Our DFT code, phono3py 4.13 and FourPhonon 1.3, with our own scripts for the force constants", "known_error": "In our test of r²SCAN near 300 K on 7 crystals with such strongly damped phonons, it was typically a factor of 1.4 from the measured value, and mostly too low."}, "notes": ["The conductivity is a mean over directions, for the perfect lattice as it is at 0 K, whether or not that survives to this temperature.", "The force constants were fitted to the forces in 50 randomly displaced supercells, with Born charges found by perturbation theory in our DFT code with r²SCAN.", "The strongest bonds set the cubic forces' share, which says little of a loosely held atom.", "The carriers' medians are weighted by the heat that each mode carries, and that of the free path needn't be the product of the other two. These medians follow whichever modes still carry the heat, so more scattering can raise them.", "Branches are counted from the lowest at each wavevector.", "The phonons' mesh has 225 wavevectors, and a listed mode's share of the heat is that of all its equivalent wavevectors together. The modes nearest Γ also stand for the longer waves that the mesh misses, so their shares, and those of the lowest frequencies, depend on the mesh. The four-phonon rates are sampled at random, so the lifetime and share of a mode that is scattered mostly that way can be far off.", "Tunnelling between branches is in the conductivity, and is left out of the shares of the heat and of the medians.", "The 4f levels of Er, which scatter phonons and hold heat in a real crystal, are left out.", "An element's sites are numbered in the order in which the structure lists them.", "Wavevectors q are in the reciprocal axes of the conventional cell.", "Our tests of these vibrations against measurement had no crystal with a partly filled 4f shell in the core.", "The remaining notes are on the crystal's structure and ground state.", "Er is calculated as trivalent, with its 4f electrons held in the core, so their moment and levels are left out. Its PAW file is pslibrary's, regenerated with an added f projector that was set by agreement with VASP.", "The gap in r²SCAN+rVV10 is usually too narrow, but the 4f levels that are left out, above all Pr's and Tb's, can really lie inside a wide gap, and make the real one narrower still."], "caution": "Some of these results are doubtful; see the notes after them.", "values": {"conductivity_W_per_m_K": 0.31, "conductivity_by_axis_W_per_m_K": {"a": 0.3, "b": 0.3, "c": 0.35}, "isotopically_pure_conductivity_W_per_m_K": 0.32, "conductivity_in_100_nm_grains_W_per_m_K": 0.29, "conductivity_by_axis_within_one_100_nm_grain_W_per_m_K": {"a": 0.27, "b": 0.27, "c": 0.34}, "frequency_below_which_heat_is_carried_in_100_nm_grains_cm-1": {"50%": 24, "90%": 144}, "percent_of_heat_by_the_lowest_three_branches_in_100_nm_grains": 59, "lattice_thermal_diffusivity_mm2_per_s": 0.28, "isochoric_heat_capacity_MJ_per_m3_K": 1.14, "heat_carriers": {"median_free_path_nm": 6.5, "median_speed_km_per_s": 1.2, "median_lifetime_ps": 4.3, "percent_of_heat_capacity_that_carries_half_the_heat": 1.1}, "frequency_below_which_heat_is_carried_cm-1": {"50%": 22, "90%": 90}, "percent_of_heat_by_frequency_cm-1": {"0 to 20": 45, "20 to 40": 35, "40 to 60": 5, "60 to 80": 4, "80 to 100": 1, "100 to 120": 0, "120 to 140": 0, "140 to 160": 2, "160 to 180": 0, "180 to 200": 4, "over 200": 3}, "percent_of_heat_by_branch": {"1": 15, "2": 21, "3": 25, "4": 6, "5": 4, "6": 1, "7 to 84": 27}, "modes_that_carry_the_most_heat": [{"branch": 3, "at": "q = (1/5, 0, 0)", "equivalent_wavevectors": 6, "frequency_cm-1": 14, "speed_km_per_s": 2.5, "lifetime_ps": 15, "percent_of_heat": 8.7}, {"branch": 2, "at": "q = (1/5, 0, 0)", "equivalent_wavevectors": 6, "frequency_cm-1": 8, "speed_km_per_s": 1.4, "lifetime_ps": 21, "percent_of_heat": 4.1}, {"branch": 3, "at": "q = (0, 1/5, 1/3)", "equivalent_wavevectors": 6, "frequency_cm-1": 18, "speed_km_per_s": 2.1, "lifetime_ps": 6.9, "percent_of_heat": 2.6}, {"branch": 3, "at": "q = (1/5, 1/5, 1/3)", "equivalent_wavevectors": 12, "frequency_cm-1": 26, "speed_km_per_s": 2.0, "lifetime_ps": 4.4, "percent_of_heat": 2.5}, {"branch": 3, "at": "q = (1/5, 0, 1/3)", "equivalent_wavevectors": 6, "frequency_cm-1": 18, "speed_km_per_s": 2.1, "lifetime_ps": 6.6, "percent_of_heat": 2.5}, {"branch": 3, "at": "q = (1/5, 1/5, 0)", "equivalent_wavevectors": 6, "frequency_cm-1": 25, "speed_km_per_s": 2.3, "lifetime_ps": 5.5, "percent_of_heat": 2.1}, {"branch": 1, "at": "q = (1/5, 0, 0)", "equivalent_wavevectors": 6, "frequency_cm-1": 6, "speed_km_per_s": 1.0, "lifetime_ps": 20, "percent_of_heat": 2.0}, {"branch": 3, "at": "q = (0, 0, 1/3)", "equivalent_wavevectors": 2, "frequency_cm-1": 14, "speed_km_per_s": 2.3, "lifetime_ps": 10, "percent_of_heat": 2.0}], "heat_capacity_weighted_anharmonic_linewidth_percent_of_frequency": 5.4, "that_linewidth_without_four_phonon_scattering_percent": 3.4, "cubic_forces_at_classical_thermal_displacements_percent_of_harmonic": 24, "four_phonon_percent_of_heat_carrying_phonons_scattering": 19, "tunnelling_percent_of_conductivity": 34}, "structure": {"cell": {"a": 13.442, "c": 19.081}, "sites": [["Cs", "18e", 0.3384, 0, 0.25], ["Er", "12c", 0, 0, 0.1501], ["Br", "18e", 0.8413, 0, 0.25], ["Br", "36f", 0.0058, 0.1786, 0.415]], "relaxed_in": "r²SCAN+rVV10", "starting_structure": "a measured one from the Crystallography Open Database"}, "ground_state": {"method": "r²SCAN+rVV10", "program": "our DFT code", "energy_above_hull_meV_per_atom": 0, "magnetic_order_without_4f_moments": "none"}, "notes_on_the_results": {"notes": ["The conductivity would be 19% higher without four-phonon scattering, and 1% higher in the relaxation-time approximation.", "Our own correction for the longest sound waves, which phono3py's mesh samples poorly, gives 9% of the conductivity.", "The grains' walls are taken to scatter every phonon. The conductivity in grains includes 0.11 W/(m K) of tunnelling, which was calculated again with the walls' scattering added to the modes' widths. The values by axis within one grain include tunnelling.", "Tunnelling isn't calculated again for the mean values without four-phonon scattering and with one isotope of each element, but is held at 0.11 W/(m K).", "By the fitted force constants, the lowest optical mode at Γ is 26 cm⁻¹, moving the atoms mostly perpendicular to c, with 95% of its kinetic energy on Br (61% on Br2 and 34% on Br1); and the lowest mode of the waves that double the cell, at q = (0, 1/2, 1), is 20 cm⁻¹, moving the atoms mostly along c, with 60% of its kinetic energy on Br (39% on Br2 and 22% on Br1) and 32% on Er. Under 40 cm⁻¹ the fit can be off by tens of cm⁻¹, and can hide a weak instability. A mode can be low because its atoms are heavy, so these shares needn't show which atom is held most loosely.", "At 300 K its phonons are strongly damped. Heat then also shifts their frequencies, which is left out, and can change the value by a third or more.", "A separate calculation of its harmonic spectrum, by frozen waves, found no imaginary mode at its own wavevectors.", "The remaining notes are on the crystal's structure and ground state.", "Learned potentials relaxed some other structures of this formula and put them higher, and DFT didn't calculate them, so one may still be lower."]}, "run_times": {"this_property": ["Drawing of randomly displaced supercells: 3 s on 4 vCPUs (AMD EPYC).", "Our DFT code, r²SCAN+rVV10 single point, 54 runs: from 11 s (84 atoms, 1 k-point) to 67 s (140 atoms, 4 k-points) on 16 vCPUs, summing to 24 min.", "Our DFT code, r²SCAN DFPT permittivity and Born charges with their ground state (28 atoms, 3×3×3 k-mesh): 4.5 min on 16 vCPUs (AMD EPYC).", "phono3py and FourPhonon, phonon Boltzmann transport with three-phonon scattering and randomly sampled four-phonon processes, after a fit of force constants to given forces (28 atoms, 225 three-phonon q-points): 4.2 min on 16 vCPUs (AMD EPYC).", "Together these used 8.7 vCPU-hours."]}}